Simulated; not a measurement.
{"formula": "NiF2", "space_group": "P4_2/mnm", "property": "the elastic constants, and the bulk, shear and Young's moduli", "method": {"name": "small strains, starting from the crystal as relaxed in MS2", "program": "VASP 6.6.1", "run_in": "MS2", "as_run": ["VASP strained the relaxed crystal, in MS2."], "in_general": "The cell is strained slightly along each independent direction, its atoms are relaxed, and the elastic constants are read from the stresses, in the ground state's own method and magnetic order. The moduli are Hill's means for a dense polycrystal at 0 K. They say how a perfect crystal gives at first, and nothing of when it yields or breaks. Our DFT code, VASP or ABINIT gives the forces and stresses, and our own scripts fit the constants to them. Outside our DFT code they also relax the atoms, and they correct VASP's stress for its cutoff."}, "notes": ["VASP strained the relaxed crystal, in MS2."], "caution": "Some of these results are doubtful; see the notes after them.", "values": {"bulk_modulus_in_GPa": null, "shear_modulus_in_GPa": null, "Young's_modulus_in_GPa": null}, "structure": {"cell": {"a": 4.659, "c": 3.066}, "sites": [["Ni", "2a", 0, 0, 0], ["F", "4f", 0.3031, 0.3031, 0]], "relaxed_in": "MS2", "starting_structure": "a measured one from the Crystallography Open Database"}, "notes_on_the_results": {"notes": ["Stiffness: no reliable result. A strained cell lies 0.4 meV per atom higher than it would if its stress were linear in the strain, so the stresses give no reliable elastic constants. That can happen where a strain lets an open shell's orbitals or spins settle into another state, or where the crystal is near an instability.", "A linear fit to the stresses all the same gives, in GPa, C₁₁ = 150, C₁₂ = 113, C₁₃ = 97.0, C₃₃ = 230, C₄₄ = 43.4, C₆₆ = 102 (atoms relaxed under strains of about 1%, x along a and y in the plane of a and b). Hill's mean of those gives a bulk modulus of 126 GPa and a shear modulus of 45.7 GPa. These numbers may be far off, and don't count as results."]}, "run_times": {"this_calculation": ["The learned potential PET-OMat, finite-difference Hessian to precondition DFT's relaxation, 5 runs (6 atoms): 13 s each on 4 vCPUs (AMD EPYC), summing to 65 s.", "VASP, MS2 relaxation in a fixed cell for the elastic constants, 5 runs (6 atoms, 300 k-points, spin-polarised): from 2.5 min (2 steps) to 11 min (6 steps) on 16 vCPUs, summing to 33 min.", "Together these used 8.8 vCPU-hours."]}}